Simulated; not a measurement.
{"material": "amorphous SiO₂/largely crystalline HfO₂ with an oxide layer of 75% Zr and 25% Dy", "family": "dipole layers between amorphous silica and largely crystalline hafnia", "design": {"dopant": "Dy", "codopant": "Zr", "share": 75}, "added_cations_1e14_per_cm2": {"Dy": 1.81, "Zr": 5.44}, "method": "Learned potentials made this structure. NEP89 quenched the two films, and PET-MAD relaxed them, and then, with every mass set to 25 u, melted the middle of the stack at 5000 K, held it at 3200 K for 4.5 ps, cooled it to 1400 K in 9 ps and then to 100 K, and relaxed it. r²SCAN in our DFT code at 500 eV (PAW, Γ point, dipole correction) then relaxed it for up to 12 steps, towards 0.12 eV/Å. Atoms tagged 0 stayed where the potentials put them, and those tagged 2 moved as one body. The undoped stacks' and crystalline oxides' values were calculated beforehand in our DFT code, with the same PAW files. A threshold shift is the vacuum step of a blank, which is the same stack with a layer of HfO₂, less this stack's. The learned potential is poor for open 4f shells, so it melted Y in place of Dy, and only the DFT relaxation tells the two apart. There Dy is trivalent, with its 4f electrons held in the core, so their levels are left out of the gap.", "check_against_measurements": "This method missed its check: for six elements, differences between mean shifts were 0.32 V off, where 0.25 was allowed and predicting no change gives 0.44. That supports a large change's direction, and not its size. The other quantities are unchecked. Measured with Dy alone, in other stacks: about −0.25 V from a 1 nm cap, of which an unknown share reached the interface (Van Elshocht et al., Journal of Vacuum Science and Technology B 27, 209, 2009). No measured shift was compared for Zr.", "limits": "There is no silicon channel, gate metal or fixed charge, and the layer was put at the interface by hand. The potentials have no explicit long-range electrostatics. PET-MAD's energies favour large dipoles more than r²SCAN's do, so it probably exaggerates differences between layers. The slab's free faces can set its gap. The melt's height is fixed by an assumed volume for each oxide, which the added thickness mostly repeats.", "note": "This is one small glass. Its step scatters from glass to glass by 0.6 to 1.2 V, depending on the layer, so only the mean of many is a prediction. A state's shares are as our DFT code divides it among the atoms, and another division would give other shares.", "caution": "Some of these results are doubtful; see the notes after them.", "zero_of_the_shifts": "The blank only adds HfO₂ to HfO₂, which should shift nothing, yet its vacuum step lies 0.26 ± 0.05 V from that of the stack with no layer, for an unknown cause. So the zero of these shifts is unsure by about that much, and those from the blank were mostly more negative than the measured ones. This layer's mean shift is negative from the blank and positive from the stack with no layer, so the calculation doesn't show which way it moves a threshold.", "threshold_shift_of_all_cells_V": {"mean": -0.199, "standard_error": 0.063, "cells": 128, "mean_from_the_stack_with_no_layer": 0.065}, "r2SCAN": {"vacuum_step_hafnia_less_silica_eV": -2.153, "slab_gap_eV": 4.234, "highest_filled_state_shares": {"O": 0.96, "Si": 0.02, "Hf": 0.0, "Zr": 0.01, "Dy": 0.0}, "lowest_empty_state_shares": {"O": 0.4, "Si": 0.0, "Hf": 0.59, "Zr": 0.0, "Dy": 0.0}, "threshold_shift_V": 0.725, "largest_force_left_eV_per_angstrom": 0.076, "dopants": {"Dy": {"effective_coordination_number": 4.63, "oxygen_bond_angstrom": 2.216, "share_of_its_oxygens_on_Si": 0.5, "share_of_its_oxygens_on_Hf": 0.38}, "Zr": {"effective_coordination_number": 5.09, "oxygen_bond_angstrom": 2.049, "share_of_its_oxygens_on_Si": 0.67, "share_of_its_oxygens_on_Hf": 0.25}}, "Si_O_Si_bridges": 38, "oxygens_on_one_Si": 20, "O_O_bonds": 0}, "structure_from_the_learned_potentials": {"cell_angstrom": [10.5, 10.5, 29.0], "elements": "O Si Si Si O O O Si O O O Si Si O Si O Si Si Si O Si O O Si O O O Si Si O O O O O Si O O Si O O Si O O O O Si O O Si O O O O Si O Si O O O Si Si O O Si O O O O O O O O O O O O O O O Hf O O O Hf O O O Hf O O Hf O Hf O O O O Hf O O O Hf O O Hf O O Hf Hf Hf O O O Hf O Hf O O O O O Hf Hf Hf Hf O O O Hf Hf O O Hf O O O Hf Hf Hf O Hf O O O O O O Zr O O Dy O O Dy O Zr Zr O O O Zr Zr O O Zr O O", "tags": "00111100000110111001000110100110001110100111110011010100111110001101111012212111111212121221211121122221122121122121221212122111122212221121222111111111111111111111111", "positions_angstrom": [[3.377, 3.662, 5.811], [4.443, 4.417, 6.795], [7.473, 6.817, 8.82], [0.066, 2.835, 14.019], [4.898, 8.139, 15.472], [2.418, 7.505, 11.593], [4.053, 10.207, 8.26], [3.452, 9.07, 7.257], [10.32, 10.194, 5.625], [0.429, 7.787, 6.908], [9.6, 4.135, 7.122], [3.939, 7.234, 11.082], [4.949, 9.921, 9.595], [0.727, 4.237, 5.167], [3.592, 3.02, 12.548], [4.917, 0.418, 10.858], [0.832, 7.408, 11.224], [1.226, 7.245, 8.256], [0.24, 4.218, 8.241], [3.564, 4.29, 13.566], [5.361, 7.169, 6.739], [0.87, 9.965, 8.079], [9.397, 2.346, 5.134], [8.863, 0.717, 14.902], [0.695, 1.357, 9.964], [4.699, 8.564, 6.353], [7.547, 9.438, 11.198], [9.644, 3.925, 5.536], [10.428, 0.563, 8.755], [0.232, 5.912, 11.297], [9.059, 0.077, 9.416], [4.219, 6.012, 6.672], [7.773, 5.666, 7.767], [6.551, 6.678, 5.747], [1.089, 1.577, 11.535], [8.255, 0.296, 16.361], [9.99, 4.03, 9.653], [0.819, 9.331, 6.579], [6.273, 4.832, 13.515], [2.749, 7.837, 8.094], [1.814, 3.294, 6.014], [8.261, 8.231, 8.787], [10.434, 2.224, 12.494], [2.283, 2.669, 11.696], [4.566, 3.478, 11.268], [4.154, 0.434, 14.549], [6.019, 4.172, 6.402], [0.948, 5.666, 8.352], [7.844, 9.559, 9.606], [6.448, 10.06, 8.965], [9.992, 1.498, 7.501], [1.589, 0.185, 12.165], [1.41, 1.772, 5.604], [4.64, 4.457, 9.832], [2.364, 9.515, 6.129], [7.235, 5.285, 6.257], [4.797, 7.054, 12.442], [0.136, 8.228, 12.431], [0.672, 7.861, 9.673], [9.427, 5.166, 10.708], [7.144, 6.504, 16.444], [4.112, 3.984, 8.32], [5.928, 7.349, 8.267], [10.37, 1.303, 5.92], [6.232, 4.595, 9.942], [8.714, 4.403, 11.911], [1.483, 3.366, 7.612], [7.642, 0.041, 14.053], [4.531, 8.47, 10.237], [8.278, 6.2, 10.139], [3.885, 5.845, 10.209], [8.346, 4.826, 5.141], [10.344, 9.58, 18.173], [3.315, 5.387, 22.049], [10.314, 0.136, 22.046], [8.592, 1.498, 20.149], [6.814, 7.914, 21.858], [6.827, 4.389, 18.332], [8.512, 5.638, 16.512], [3.267, 8.162, 19.685], [5.07, 6.765, 20.024], [1.547, 1.488, 20.196], [10.288, 6.816, 18.357], [10.315, 3.913, 23.434], [1.586, 9.322, 19.994], [8.563, 2.619, 23.806], [4.977, 4.044, 19.908], [1.564, 1.25, 22.328], [3.216, 1.501, 18.197], [5.064, 7.872, 23.814], [3.315, 3.912, 23.431], [6.761, 1.491, 18.31], [5.066, 1.249, 22.328], [6.938, 6.909, 18.067], [1.633, 6.796, 20.168], [10.345, 1.548, 18.218], [3.313, 2.66, 21.845], [8.628, 0.351, 18.377], [5.001, 1.513, 20.137], [1.568, 5.059, 23.865], [3.314, 0.134, 22.042], [8.564, 6.505, 22.346], [1.564, 2.619, 23.799], [4.039, 1.764, 13.577], [1.484, 5.491, 18.517], [8.565, 10.316, 23.862], [10.315, 5.389, 22.053], [6.712, 8.217, 19.646], [10.314, 9.169, 23.441], [1.508, 0.26, 18.562], [3.285, 6.882, 18.044], [5.064, 2.618, 23.8], [10.307, 2.664, 21.847], [8.64, 5.429, 18.668], [5.065, 5.058, 23.864], [10.26, 8.218, 19.734], [10.306, 7.916, 21.859], [8.562, 7.873, 23.82], [8.406, 9.314, 19.739], [6.813, 2.662, 21.846], [3.092, 9.444, 17.879], [8.564, 1.252, 22.331], [6.789, 2.907, 19.76], [5.067, 6.501, 22.342], [6.816, 3.911, 23.434], [10.273, 4.291, 18.338], [4.982, 9.355, 19.788], [3.226, 6.185, 15.239], [5.006, 0.373, 18.323], [3.315, 9.167, 23.437], [6.816, 5.387, 22.05], [1.566, 10.314, 23.859], [10.306, 2.879, 19.774], [5.063, 10.314, 23.86], [1.562, 7.873, 23.812], [8.566, 5.06, 23.866], [5.028, 5.416, 18.384], [3.301, 2.888, 19.703], [6.815, 9.167, 23.44], [3.32, 4.292, 17.945], [1.565, 6.502, 22.342], [6.815, 0.134, 22.046], [3.312, 7.912, 21.857], [8.481, 6.813, 20.206], [9.17, 2.291, 14.734], [0.252, 4.457, 14.216], [8.553, 3.994, 20.118], [3.026, 8.017, 16.128], [5.746, 5.704, 16.235], [1.382, 2.293, 14.802], [10.25, 6.277, 15.235], [2.849, 10.002, 14.815], [6.974, 2.055, 12.157], [2.373, 4.077, 15.475], [1.211, 7.997, 15.188], [1.097, 9.496, 13.674], [6.496, 9.545, 15.576], [6.486, 9.469, 17.75], [7.507, 7.737, 15.464], [1.622, 4.011, 19.954], [6.42, 0.226, 12.203], [6.812, 3.961, 11.852], [4.941, 0.564, 16.029], [5.266, 10.018, 13.774], [4.901, 6.088, 14.161], [1.169, 5.483, 16.55], [10.188, 10.372, 14.62]]}, "structure_after_r2SCAN": {"cell_angstrom": [10.5, 10.5, 29.0], "elements": "O Si Si Si O O O Si O O O Si Si O Si O Si Si Si O Si O O Si O O O Si Si O O O O O Si O O Si O O Si O O O O Si O O Si O O O O Si O Si O O O Si Si O O Si O O O O O O O O O O O O O O O Hf O O O Hf O O O Hf O O Hf O Hf O O O O Hf O O O Hf O O Hf O O Hf Hf Hf O O O Hf O Hf O O O O O Hf Hf Hf Hf O O O Hf Hf O O Hf O O O Hf Hf Hf O Hf O O O O O O Zr O O Dy O O Dy O Zr Zr O O O Zr Zr O O Zr O O", "tags": "00111100000110111001000110100110001110100111110011010100111110001101111012212111111212121221211121122221122121122121221212122111122212221121222111111111111111111111111", "positions_angstrom": [[3.377, 3.662, 5.811], [4.443, 4.417, 6.795], [7.468, 6.828, 8.804], [-0.189, 2.787, 13.856], [4.614, 8.123, 15.36], [2.33, 7.579, 11.58], [4.053, 10.207, 8.26], [3.452, 9.07, 7.257], [10.32, 10.194, 5.625], [0.429, 7.787, 6.908], [9.6, 4.135, 7.122], [3.836, 7.263, 11.018], [4.922, 9.923, 9.576], [0.727, 4.237, 5.167], [3.467, 3.002, 12.414], [4.786, 0.432, 10.813], [0.757, 7.408, 11.173], [1.226, 7.245, 8.256], [0.24, 4.218, 8.241], [3.418, 4.247, 13.456], [5.361, 7.169, 6.739], [0.87, 9.965, 8.079], [9.397, 2.346, 5.134], [8.598, 0.7, 14.746], [0.696, 1.422, 9.878], [4.699, 8.564, 6.353], [7.504, 9.39, 11.158], [9.644, 3.925, 5.536], [10.428, 0.563, 8.755], [0.234, 5.885, 11.289], [9.071, 0.069, 9.443], [4.219, 6.012, 6.672], [7.773, 5.666, 7.767], [6.551, 6.678, 5.747], [0.98, 1.593, 11.456], [7.869, 0.307, 16.142], [9.967, 4.029, 9.647], [0.819, 9.331, 6.579], [6.12, 4.775, 13.427], [2.749, 7.837, 8.094], [1.814, 3.294, 6.014], [8.243, 8.251, 8.729], [10.236, 2.164, 12.339], [2.112, 2.739, 11.625], [4.459, 3.468, 11.167], [3.911, 0.37, 14.326], [6.019, 4.172, 6.402], [0.948, 5.666, 8.352], [7.84, 9.558, 9.579], [6.438, 10.109, 8.984], [9.992, 1.498, 7.501], [1.476, 0.197, 12.064], [1.41, 1.772, 5.604], [4.55, 4.521, 9.812], [2.364, 9.515, 6.129], [7.235, 5.285, 6.257], [4.736, 7.035, 12.333], [-0.07, 8.236, 12.281], [0.616, 7.863, 9.635], [9.407, 5.169, 10.687], [6.8, 6.436, 16.155], [4.112, 3.984, 8.32], [5.928, 7.349, 8.267], [10.37, 1.303, 5.92], [6.127, 4.773, 9.965], [8.645, 4.449, 11.894], [1.483, 3.366, 7.612], [7.463, -0.054, 13.855], [4.497, 8.47, 10.195], [8.3, 6.236, 10.115], [3.705, 5.865, 10.166], [8.346, 4.826, 5.141], [9.87, 9.52, 17.887], [2.853, 5.347, 21.724], [9.852, 0.096, 21.72], [8.129, 1.462, 19.854], [6.352, 7.875, 21.533], [6.392, 4.37, 18.051], [8.155, 5.557, 16.207], [2.834, 8.131, 19.376], [4.657, 6.718, 19.713], [1.099, 1.439, 19.866], [9.847, 6.763, 18.063], [9.853, 3.873, 23.109], [1.142, 9.285, 19.676], [8.101, 2.58, 23.48], [4.513, 4.002, 19.588], [1.102, 1.21, 22.003], [2.779, 1.433, 17.878], [4.602, 7.832, 23.489], [2.853, 3.872, 23.106], [6.311, 1.477, 18.015], [4.604, 1.209, 22.003], [6.593, 6.884, 17.749], [1.186, 6.762, 19.856], [9.883, 1.482, 17.916], [2.851, 2.621, 21.52], [8.148, 0.274, 18.149], [4.541, 1.472, 19.824], [1.106, 5.02, 23.54], [2.852, 0.094, 21.717], [8.103, 6.465, 22.02], [1.102, 2.579, 23.474], [3.854, 1.729, 13.412], [1.039, 5.457, 18.224], [8.103, 10.276, 23.537], [9.853, 5.349, 21.728], [6.302, 8.164, 19.344], [9.852, 9.129, 23.116], [1.049, 0.202, 18.234], [2.886, 6.822, 17.769], [4.603, 2.578, 23.475], [9.845, 2.625, 21.522], [8.222, 5.372, 18.365], [4.603, 5.019, 23.539], [9.819, 8.171, 19.428], [9.844, 7.876, 21.534], [8.1, 7.833, 23.495], [7.985, 9.264, 19.537], [6.351, 2.623, 21.521], [2.658, 9.381, 17.587], [8.102, 1.213, 22.006], [6.341, 2.883, 19.446], [4.605, 6.461, 22.017], [6.354, 3.872, 23.108], [9.858, 4.237, 18.009], [4.548, 9.299, 19.467], [2.9, 6.177, 14.962], [4.588, 0.326, 18.027], [2.853, 9.128, 23.112], [6.355, 5.348, 21.725], [1.104, 10.275, 23.534], [9.87, 2.824, 19.44], [4.602, 10.275, 23.535], [1.1, 7.833, 23.487], [8.104, 5.021, 23.541], [4.587, 5.374, 18.087], [2.85, 2.828, 19.369], [6.353, 9.127, 23.115], [2.884, 4.233, 17.614], [1.103, 6.462, 22.017], [6.354, 0.095, 21.72], [2.85, 7.873, 21.532], [8.034, 6.754, 19.9], [8.886, 2.272, 14.534], [0.017, 4.404, 14.016], [8.128, 3.941, 19.8], [2.696, 7.97, 15.874], [5.392, 5.638, 15.984], [1.114, 2.246, 14.655], [9.894, 6.257, 14.907], [2.616, 9.922, 14.578], [6.906, 2.048, 11.987], [2.055, 4.086, 15.284], [0.874, 7.977, 14.956], [0.821, 9.526, 13.532], [6.218, 9.476, 15.351], [6.2, 9.458, 17.548], [7.185, 7.658, 15.165], [1.185, 3.962, 19.641], [6.342, 0.22, 12.071], [6.748, 3.973, 11.774], [4.641, 0.499, 15.82], [5.062, 9.984, 13.579], [4.639, 5.975, 13.979], [0.804, 5.533, 16.266], [9.961, 10.39, 14.586]]}, "notes_on_the_results": {"known_limit": "Where our DFT code holds a lanthanide's 4f shell in the core, it uses pslibrary's PAW files with an added f projector. That projector was set by agreement with VASP, so a repeat in VASP isn't wholly independent. "}, "run_times": ["melt and quench of 2 cells with the learned potential PET-MAD, 64 runs (167 atoms): 2,020 to 5,222 s each on 4 vCPUs (AMD EPYC, Intel Xeon).", "r²SCAN relaxation in our DFT code, 128 runs (167 atoms): 122 to 805 s each on 16 vCPUs (AMD EPYC, Intel Xeon).", "HSE06 single point in our DFT code, 4 runs (167 atoms): 458 to 646 s each on 16 vCPUs (AMD EPYC)."]}